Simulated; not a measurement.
{"material": "amorphous Hf₇₀Sc₃₀ oxynitride with 50% N", "nominal_atomic_percent": {"Hf": 28.23, "N": 29.84, "O": 29.84, "Sc": 12.1}, "how_its_cells_were_made": "The learned potential PET-MAD-S 1.6 cooled 6 melts of about 101 atoms (starting temperature 4200 to 4500 K) at 96 to 300 K/ps, with its pressure corrected to DFT's, to 45% of their starting temperature, and then to 300 K in a few ps. VASP, in r²SCAN+rVV10 without spin, then relaxed each glass's atoms and volume at 0 K. Springs kept the hot anions from pairing. So fast a quench leaves more disorder than a real glass has, and the composition may really crystallise or unmix.", "cell": "Number 3 of 6. One cell's values scatter about the glass's.", "atoms_in_the_cell": {"Hf": 29, "N": 31, "O": 31, "Sc": 13}, "structure": {"method": "A learned potential's quench, last relaxed in r²SCAN+rVV10 by our DFT code.", "cubic_cell_side_angstrom": 10.996, "positions_angstrom": {"Hf": [[1.1, 4.15, 7.3], [7.63, 8.79, 2.44], [10.39, 0.16, 3.13], [0.4, 10.56, 10.53], [10.01, 8.38, 5.18], [0.47, 2.29, 1.27], [4.94, 4.08, 3.61], [8.12, 10.92, 5.11], [3.11, 10.21, 7.97], [8.16, 3.71, 0.56], [7.76, 2.81, 3.52], [9.29, 7.91, 10.49], [4.32, 8.06, 2.93], [1.69, 6.26, 4.91], [9.38, 6.03, 2.58], [5.91, 4.21, 6.63], [8.56, 2.96, 8.16], [2.61, 1.88, 9.36], [4.86, 0.28, 3.35], [5.44, 8.96, 5.86], [10.51, 3.14, 4.62], [2.69, 5.41, 1.91], [9.29, 5.46, 6.45], [3.71, 2.46, 1.17], [3.98, 6.92, 7.37], [2.43, 9.56, 4.82], [2.94, 7.82, 10.48], [5.21, 1.26, 6.39], [0.17, 5.11, 10.19]], "N": [[9.57, 9.86, 9.87], [1.55, 9.14, 0.42], [0.12, 4.98, 5.47], [3.57, 7.98, 5.36], [9.26, 1.41, 4.35], [1.88, 3.78, 9.19], [10.81, 7.03, 9.59], [4.15, 10.76, 5.37], [2.08, 6.0, 0.03], [8.93, 9.68, 3.73], [9.58, 10.06, 6.37], [1.33, 0.26, 8.83], [4.63, 7.98, 0.92], [10.33, 0.47, 1.15], [4.3, 2.71, 10.2], [3.97, 2.15, 3.21], [10.33, 4.55, 8.22], [6.69, 4.37, 4.69], [4.87, 6.09, 3.27], [2.15, 5.92, 6.97], [7.81, 2.45, 10.04], [4.39, 3.1, 5.72], [4.12, 1.0, 8.09], [6.05, 9.06, 3.78], [7.48, 6.78, 2.36], [9.47, 3.98, 3.0], [6.64, 2.43, 7.45], [5.89, 6.87, 6.38], [4.28, 4.5, 1.19], [2.05, 1.24, 0.37], [3.28, 9.94, 2.91]], "O": [[9.41, 1.18, 8.01], [3.88, 9.84, 10.04], [0.58, 9.63, 3.7], [6.63, 3.92, 2.11], [9.5, 5.59, 0.55], [0.98, 2.36, 6.16], [6.83, 10.88, 9.53], [6.88, 5.16, 10.65], [2.4, 8.21, 8.48], [4.76, 8.96, 7.78], [1.72, 10.48, 6.44], [9.79, 7.35, 6.97], [0.94, 8.05, 5.69], [0.72, 1.82, 3.37], [10.31, 3.31, 0.05], [7.23, 9.78, 0.8], [4.84, 0.63, 1.27], [7.4, 7.88, 9.6], [6.74, 10.52, 6.6], [2.35, 7.22, 2.97], [7.99, 1.86, 1.68], [4.77, 5.01, 8.1], [6.51, 1.2, 4.35], [10.99, 6.87, 3.47], [2.65, 4.57, 4.02], [4.58, 6.92, 9.48], [8.75, 6.67, 4.75], [1.84, 3.64, 1.65], [9.03, 3.41, 6.01], [7.66, 4.97, 7.73], [9.76, 8.13, 1.48]], "Sc": [[2.66, 2.57, 4.69], [5.88, 5.93, 1.29], [8.25, 0.5, 0.15], [3.7, 4.7, 9.94], [6.67, 6.43, 4.42], [0.15, 0.52, 7.08], [3.23, 10.42, 0.9], [6.54, 6.17, 8.96], [5.87, 1.72, 9.33], [0.69, 7.38, 7.76], [0.75, 8.29, 2.14], [5.85, 9.18, 10.26], [8.41, 10.38, 8.18]]}}, "density": {"method": "The volume that VASP's r²SCAN+rVV10 gave after the learned potential's quench.", "known_error": "It was 4% from the measured density (root mean square) in 45 oxide glasses and dense films.", "g_per_cm3": 8.36}, "thermal_conductivity": {"method": "Calculated by the harmonic theory of Allen and Feldman, in r²SCAN+rVV10 without spin, by our plane-wave PAW DFT code. That relaxed the cell's atoms again at its volume, to 0.003 eV/Å, and found its force constants by perturbation theory, at 500 eV and Γ. They were interpolated to 4×4×4 wavevectors, with the long-ranged forces of the Born charges. A mode's diffusivity sums its couplings to the others by the heat flux, and we gave that sum's delta function a Gaussian's standard deviation of 1.1 meV, which is four spacings of the lower half of the modes. The modes have Bose–Einstein statistics, and the structure is frozen at every temperature. Anharmonicity, the long free paths of sound waves, any electrons' heat and a film's interfaces are left out.", "known_error": "It usually reads low, and it failed its check on films. For about 55 bulk oxide glasses at room temperature, it gave a median 0.8 of the measured value, and 0.65 to 1.1 for eight in ten. About a quarter of those were measured as diffusivities, which we multiplied by our own heat capacities. For 19 oxide and nitride films the median was 0.8 too, but that range was 0.5 to 1.6, and it predicted the changes between one laboratory's films no better than assuming none. In–Zn and In–Ga–Zn oxides read 0.45 to 0.75, and no oxide of Hf or Zr could be checked. Other temperatures are nearly unchecked, and the cold values can be much lower still, as Si₃N₄'s was at 100 K.", "at_300_k_w_per_m_k": 0.821, "along_x_y_and_z_at_300_k_w_per_m_k": [0.771, 0.859, 0.833], "by_temperature_w_per_m_k": {"100 K": 0.4, "150 K": 0.553, "200 K": 0.671, "250 K": 0.758, "300 K": 0.821, "400 K": 0.9, "500 K": 0.944, "600 K": 0.971}}, "dielectric_response": {"method": "Perturbation theory in r²SCAN+rVV10 by our DFT code, on a shifted 2×2×2 mesh, with the ions' part from the harmonic modes at Γ. One soft mode can dominate that part in a cell.", "known_error": "These weren't themselves checked against measurements. In 356 oxide cells both constants were a median 2% above those of a method in VASP, whose static constant erred by about 25% against measured oxides. That one was 1.6 to 1.8 times too high for five of nine films with much La or Zr, and only 0.4 to 0.6 of the four highest measured constants, those of Nb₂O₅, SrTa₂O₆, LaLuO₃ and a bismuth borate.", "electronic_dielectric_constant": 6.0, "static_dielectric_constant": 27.4, "mean_born_charges_e": {"Hf": 4.76, "N": -3.33, "O": -2.74, "Sc": 3.86}}, "notes_on_the_results": {"remarks": ["4 of the 6 melts showed Bragg peaks at first, and ended amorphous only when cooled again, faster."]}, "run_times": ["r²SCAN+rVV10 relaxation, perturbation theory with a field and Allen–Feldman sums in our DFT code (104 atoms): 1,039 s on 16 vCPUs (AMD EPYC)."]}